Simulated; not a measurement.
{"formula": "AsSeI", "space_group": "P2_1/c", "property": "formation and cohesive energy", "units": {"formation energy": "eV per atom", "cohesive energy": "eV per atom"}, "notes": ["The measured volume is a single paper's, mostly at room temperature, and other papers' can differ from it by 1 or 2%.", "These energies are for 0 K, without zero-point motion, and without spin–orbit coupling unless their method names it.", "The starting structure is a measured one from the Crystallography Open Database, with 12 atoms in the primitive cell.", "A method without structure_from relaxed the crystal itself. Its time sums all of its runs on this crystal, with any search of magnetic orders. A method with structure_from starts from that ground state, whose runs its time leaves out, and so does one with relaxed_again_from, which then relaxes the crystal by its own method. Runs on elements and free atoms, which many crystals share, are mostly left out too. Machines differ, so like runs' times can differ severalfold. K-points are counted before symmetry."], "caution": "Some of these results are doubtful; see the notes after them.", "calculated": {"the local density approximation": [{"method": "LDA", "program": "our DFT code", "notes": ["Its PAW files were made for PBE, and in tests two programs' LDA formation energies typically differed by 0.01 eV per atom, and by 0.02 in oxides."], "values": {"formation energy": -0.17}, "volume_above_measured_percent": -10.7, "vCPU_hours": 0.5, "longest_run": "Our DFT code, LDA relaxation (12 atoms, 24 k-points, 19 steps): 1.9 min on 4 vCPUs (AMD EPYC)"}], "GGAs": [{"method": "AM05", "program": "VASP 6.6.1", "caution": "Some of these results are doubtful; see the notes after them.", "values": {"formation energy": -0.195}, "volume_above_measured_percent": 80.9}, {"method": "BLYP", "program": "our DFT code", "caution": "Some of these results are doubtful; see the notes after them.", "values": {"formation energy": -0.16}, "volume_above_measured_percent": 125.3, "vCPU_hours": 0.98, "longest_run": "Our DFT code, BLYP relaxation, unconverged (12 atoms, 24 k-points, 30 steps): 7.0 min on 4 vCPUs (Intel Xeon)"}, {"method": "PBE", "program": "VASP 6.6.1", "values": {"formation energy": -0.192}, "volume_above_measured_percent": 15.9}, {"method": "PBE", "program": "our DFT code", "values": {"formation energy": -0.194}, "volume_above_measured_percent": 15.7, "vCPU_hours": 0.74, "longest_run": "Our DFT code, PBE relaxation (12 atoms, 24 k-points, 28 steps): 5.4 min on 4 vCPUs (Intel Xeon)"}, {"method": "PBEsol", "program": "our DFT code", "values": {"formation energy": -0.191}, "volume_above_measured_percent": -0.7, "vCPU_hours": 0.44, "longest_run": "Our DFT code, PBEsol relaxation (12 atoms, 24 k-points, 20 steps): 2.2 min on 4 vCPUs (AMD EPYC)"}, {"method": "PBEsol", "program": "VASP 6.6.1", "values": {"formation energy": -0.188}, "volume_above_measured_percent": -0.7}, {"method": "revPBE", "program": "our DFT code", "caution": "Some of these results are doubtful; see the notes after them.", "values": {"formation energy": -0.158}, "volume_above_measured_percent": 104.4, "vCPU_hours": 0.52, "longest_run": "Our DFT code, revPBE relaxation, unconverged (12 atoms, 24 k-points, 30 steps): 4.2 min on 4 vCPUs (AMD EPYC)"}, {"method": "RPBE", "program": "our DFT code", "caution": "Some of these results are doubtful; see the notes after them.", "values": {"formation energy": -0.162}, "volume_above_measured_percent": 88.6, "vCPU_hours": 0.61, "longest_run": "Our DFT code, RPBE relaxation, unconverged (12 atoms, 24 k-points, 30 steps): 4.1 min on 4 vCPUs (AMD EPYC)"}], "GGAs with dispersion forces": [{"method": "BEEF-vdW", "program": "VASP 6.6.1", "caution": "Some of these results are doubtful; see the notes after them.", "values": {"formation energy": -0.168}, "volume_above_measured_percent": 22.3}, {"method": "optB86b-vdW", "program": "VASP 6.6.1", "caution": "Some of these results are doubtful; see the notes after them.", "values": {"formation energy": -0.173}, "volume_above_measured_percent": -4.1}, {"method": "optB88-vdW", "program": "VASP 6.6.1", "values": {"formation energy": -0.17}, "volume_above_measured_percent": 1.4}, {"method": "PBE+D3", "program": "our DFT code", "values": {"formation energy": -0.168}, "volume_above_measured_percent": -6.5, "vCPU_hours": 0.65, "longest_run": "Our DFT code, PBE+D3 relaxation (12 atoms, 24 k-points, 23 steps): 3.4 min on 4 vCPUs (Intel Xeon)"}, {"method": "rev-vdW-DF2", "program": "VASP 6.6.1", "values": {"formation energy": -0.171}, "volume_above_measured_percent": -3.2}, {"method": "revPBE+D3", "program": "our DFT code", "values": {"formation energy": -0.161}, "volume_above_measured_percent": -10.0, "vCPU_hours": 0.74, "longest_run": "Our DFT code, revPBE+D3 relaxation (12 atoms, 24 k-points, 16 steps): 2.6 min on 4 vCPUs (Intel Xeon)"}, {"method": "rVV10", "program": "VASP 6.6.1", "values": {"formation energy": -0.172}, "volume_above_measured_percent": 3.9}, {"method": "vdW-DF-cx", "program": "VASP 6.6.1", "values": {"formation energy": -0.174}, "volume_above_measured_percent": -6.8}, {"method": "vdW-DF2", "program": "VASP 6.6.1", "values": {"formation energy": -0.161}, "volume_above_measured_percent": 20.4}, {"method": "vdW-DF3-opt2", "program": "VASP 6.6.1", "caution": "Some of these results are doubtful; see the notes after them.", "values": {"formation energy": -0.171}, "volume_above_measured_percent": -4.8}], "meta-GGAs": [{"method": "LAK", "program": "VASP 6.6.1", "values": {"formation energy": -0.163}, "volume_above_measured_percent": 18.7}, {"method": "MS2", "program": "VASP 6.6.1", "values": {"formation energy": -0.161}, "volume_above_measured_percent": 5.9}, {"method": "OFR2", "program": "VASP 6.6.1", "notes": ["In our tests this functional took one or more elements, which it isn't run on, to energies that seem too low by over 0.1 eV per atom. A compound could do the same."], "values": {"formation energy": -0.184}, "volume_above_measured_percent": 0.4}, {"method": "revTPSS", "program": "VASP 6.6.1", "notes": ["In our tests this functional took one or more elements, which it isn't run on, to energies that seem too low by over 0.1 eV per atom. A compound could do the same."], "values": {"formation energy": -0.183}, "volume_above_measured_percent": 1.4}, {"method": "r²SCAN", "program": "our DFT code", "values": {"formation energy": -0.184, "cohesive energy": 2.4}, "volume_above_measured_percent": 9.1, "vCPU_hours": 0.58, "longest_run": "Our DFT code, r²SCAN relaxation (12 atoms, 24 k-points, 14 steps): 3.1 min on 4 vCPUs (Intel Xeon)"}, {"method": "r²SCAN", "program": "VASP 6.6.1", "values": {"formation energy": -0.185, "cohesive energy": 2.4}, "volume_above_measured_percent": 9.3}, {"method": "r²SCAN", "program": "ABINIT 10.8.3", "values": {"formation energy": -0.186}, "volume_above_measured_percent": 8.8}, {"method": "r²SCAN+D3", "program": "our DFT code", "values": {"formation energy": -0.179}, "volume_above_measured_percent": 0.9, "vCPU_hours": 0.54, "longest_run": "Our DFT code, r²SCAN+D3 relaxation (12 atoms, 24 k-points, 17 steps): 3.9 min on 4 vCPUs (Intel Xeon)"}, {"method": "r²SCAN+D4", "program": "our DFT code", "values": {"formation energy": -0.182}, "volume_above_measured_percent": 2.6, "vCPU_hours": 0.39, "longest_run": "Our DFT code, r²SCAN+D4 relaxation (12 atoms, 24 k-points, 14 steps): 2.2 min on 4 vCPUs (AMD EPYC)"}, {"method": "r²SCAN+rVV10", "program": "our DFT code", "values": {"formation energy": -0.185, "cohesive energy": 2.59}, "volume_above_measured_percent": -0.2, "vCPU_hours": 0.57, "longest_run": "Our DFT code, r²SCAN+rVV10 single point (12 atoms, 24 k-points, spin-polarised): 71 s on 4 vCPUs (Intel Xeon)"}, {"method": "r²SCAN-L", "program": "VASP 6.6.1", "notes": ["In our tests this functional took one or more elements, which it isn't run on, to energies that seem too low by over 0.1 eV per atom. A compound could do the same."], "values": {"formation energy": -0.182}, "volume_above_measured_percent": 8.9}, {"method": "SCAN", "program": "VASP 6.6.1", "values": {"formation energy": -0.178}, "volume_above_measured_percent": 4.9}, {"method": "r²SCAN+rVV10, corrected for spin–orbit coupling", "program": "our DFT code", "structure_from": "r²SCAN+rVV10", "spin_orbit_shift_from": {"formation energy": "r²SCAN+rVV10+SOC in our DFT code"}, "values": {"formation energy": -0.181}, "vCPU_hours": 0.22, "longest_run": "Our DFT code, r²SCAN+rVV10+SOC single point with band energies (12 atoms, 16 k-points, bands at 14 k-points): 49 s on 16 vCPUs (AMD EPYC)"}, {"method": "r²SCAN, corrected for spin–orbit coupling", "program": "our DFT code", "structure_from": "r²SCAN", "spin_orbit_shift_from": {"formation energy": "r²SCAN+SOC in our DFT code"}, "values": {"formation energy": -0.18}, "vCPU_hours": 0.17, "longest_run": "Our DFT code, r²SCAN+SOC single point with band energies (12 atoms, 16 k-points, bands at 14 k-points): 39 s on 16 vCPUs (AMD EPYC)"}], "hybrid functionals": [{"method": "B3LYP", "program": "our DFT code", "caution": "Some of these results are doubtful; see the notes after them.", "values": {"formation energy": -0.175}, "volume_above_measured_percent": 68.9, "vCPU_hours": 17, "longest_run": "Our DFT code, B3LYP relaxation (12 atoms, 12 k-points, 29 steps): 52 min on 16 vCPUs (Intel Xeon)"}, {"method": "HSE06", "program": "our DFT code", "values": {"formation energy": -0.18}, "volume_above_measured_percent": 18.9, "vCPU_hours": 4.4, "longest_run": "Our DFT code, HSE06 relaxation (12 atoms, 12 k-points, 12 steps): 9.4 min on 16 vCPUs (AMD EPYC)"}, {"method": "HSE06", "program": "VASP 6.6.1", "values": {"formation energy": -0.18}, "volume_above_measured_percent": 14.5}, {"method": "HSE06+D3", "program": "our DFT code", "values": {"formation energy": -0.172}, "volume_above_measured_percent": -8.0, "vCPU_hours": 4.9, "longest_run": "Our DFT code, HSE06+D3 relaxation (12 atoms, 18 k-points, 11 steps): 13 min on 16 vCPUs (AMD EPYC)"}, {"method": "HSEsol", "program": "our DFT code", "values": {"formation energy": -0.189}, "volume_above_measured_percent": 0.1, "vCPU_hours": 4.3, "longest_run": "Our DFT code, HSEsol relaxation (12 atoms, 12 k-points, 12 steps): 11 min on 16 vCPUs (AMD EPYC)"}, {"method": "PBE0", "program": "our DFT code", "caution": "Some of these results are doubtful; see the notes after them.", "values": {"formation energy": -0.181}, "volume_above_measured_percent": 19.3, "vCPU_hours": 6.7, "longest_run": "Our DFT code, PBE0 relaxation (12 atoms, 12 k-points, 9 steps): 18 min on 16 vCPUs (Intel Xeon)"}, {"method": "r²SCAN0", "program": "our DFT code", "values": {"formation energy": -0.19}, "volume_above_measured_percent": 11.9, "vCPU_hours": 3.1, "longest_run": "Our DFT code, r²SCAN0 relaxation (12 atoms, 12 k-points, 9 steps): 8.1 min on 16 vCPUs (AMD EPYC)"}, {"method": "r²SCANh", "program": "our DFT code", "values": {"formation energy": -0.186}, "volume_above_measured_percent": 10.9, "vCPU_hours": 2.9, "longest_run": "Our DFT code, r²SCANh relaxation (12 atoms, 12 k-points, 8 steps): 7.0 min on 16 vCPUs (AMD EPYC)"}, {"method": "HSE06, corrected for spin–orbit coupling", "program": "our DFT code", "structure_from": "HSE06", "spin_orbit_shift_from": {"formation energy": "r²SCAN+SOC in our DFT code"}, "caution": "Some of these results are doubtful; see the notes after them.", "values": {"formation energy": -0.176}, "vCPU_hours": 2.0, "longest_run": "Our DFT code, HSE06+SOC single point with band energies (12 atoms, 8 k-points, bands at 1 k-point): 3.4 min on 32 vCPUs (Intel Xeon)"}]}, "notes_on_the_results": {"notes_on_several_methods": [{"methods": ["LDA", "PBE+D3", "revPBE+D3", "vdW-DF-cx"], "note": "Its relaxed structure has space group C2/m."}, {"methods": ["AM05", "PBE", "PBEsol", "rVV10", "OFR2"], "note": "Its relaxed structure has space group P2_1/m."}, {"methods": ["AM05", "BLYP", "revPBE", "RPBE", "B3LYP"], "note": "Its layers, chains or molecules are all but unbound in this functional, so its volume probably depends on where the relaxation stopped."}, {"methods": ["BLYP", "revPBE", "RPBE", "BEEF-vdW", "optB86b-vdW", "vdW-DF3-opt2", "B3LYP", "HSE06 in our DFT code", "PBE0", "HSE06, corrected for spin–orbit coupling"], "note": "Its relaxation moved far from the starting structure, so its bonding may differ from the real crystal's."}, {"methods": ["r²SCAN", "r²SCAN, corrected for spin–orbit coupling"], "note": "Its formation energy is from black As (space group Cmce, not its usual form), trigonal Se (space group P3_121) and solid I₂ (space group Cmce)."}]}}